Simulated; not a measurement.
{"formula": "Cs2Ag2CaBr6", "space_group": "C2/m", "property": "relaxed structure and formation energy", "method": {"name": "r²SCAN+rVV10", "program": "dft"}, "notes": ["A learned potential took the relaxation's first steps, and DFT finished it. No distortion of lower symmetry was looked for, except any that an order of spins or orbitals brings, so the crystal may be unstable against one.", "The hull is built from a list of measured and predicted phases of these elements, in the same method. Most of those were relaxed by a learned potential and then loosely by DFT, which in a few left the potential's cell as it was.", "In our tests the cohesive energies of 22 transition metals missed by 0.4 eV per atom on average, and a compound carries its elements' errors in proportion.", "A label such as Br1 counts that element's sites, in the structure's order.", "The formation energy is relative to bcc Cs, fcc Ag, fcc Ca and solid Br₂.", "Our list of phases has no other structure of this formula, so none was compared.", "r²SCAN+rVV10 puts Cu's and Ag's filled d levels too high, so such a compound's gap is typically 1 to 2 eV too narrow, and can close."], "values": {"formation_energy_eV_per_atom": -1.505, "energy_above_hull_meV_per_atom": 55, "cohesive_energy_eV_per_atom": 3.23, "band_gap_eV": 3.02, "gap_is_direct": false, "least_direct_gap_eV": 3.13, "density_g_per_cm3": 4.32, "volume_Å3_per_atom": 34.98, "magnetic_order": "none", "dimensions_of_bonding": 3, "is_polar": false, "nearest_neighbours_Å": {"Ag–Br": 2.56, "Ca–Br": 2.85, "Cs–Br": 3.63}, "neighbours": {"Cs": "8 Br at 3.63 to 4.10 Å and 1 Ag at 3.94 Å [2 more Br at 4.66 Å]", "Ag": "5 Br (1 at 2.56, 2 at 2.64 and 2 at 3.48 Å) and 1 Ag at 2.81 Å", "Ca": "6 Br (4 at 2.85 and 2 at 2.88 Å) [CaBr₆ octahedron, angles 85 to 95°]", "Br1": "1 Ag at 2.56 Å, 1 Ca at 2.88 Å and 4 Cs (1 at 3.66, 2 at 4.00 and 1 at 4.10 Å)", "Br2": "2 Ag at 2.64 and 3.48 Å, 1 Ca at 2.85 Å and 2 Cs at 3.63 and 3.71 Å"}, "lowest_mixture_of_other_formulas": [{"formula": "CsCaBr3", "space_group": "Pm-3m", "share_of_atoms": 0.455, "formation_energy_eV_per_atom": -2.254, "structure_is_from": "the Materials Project"}, {"formula": "CsAgBr2", "space_group": "Cmcm", "share_of_atoms": 0.364, "formation_energy_eV_per_atom": -1.254, "structure_is_from": "the Materials Project"}, {"formula": "AgBr", "space_group": "Fm-3m", "share_of_atoms": 0.182, "formation_energy_eV_per_atom": -0.436, "structure_is_from": "the Materials Project"}], "energy_above_that_mixture_meV_per_atom": 55}, "structure": {"cell": {"a": 14.779, "b": 7.793, "c": 7.744, "beta": 120.36}, "sites": [["Cs", "4i", 0.2452, 0, 0.7089], ["Ag", "4i", 0.4216, 0, 0.2969], ["Ca", "2a", 0, 0, 0], ["Br", "4i", 0.2234, 0, 0.159], ["Br", "8j", 0.044, 0.2508, 0.3011]], "relaxed_in": "r²SCAN+rVV10", "before_relaxation": {"source": "a calculated one from the Alexandria database", "space_group": "C2/m", "cell": {"a": 14.475, "b": 8.154, "c": 8.286, "beta": 120.09}, "sites": [["Cs", "4i", 0.2337, 0, 0.704], ["Ag", "4i", 0.4373, 0, 0.2876], ["Ca", "2a", 0, 0, 0], ["Br", "4i", 0.2299, 0, 0.1445], ["Br", "8j", 0.0467, 0.2395, 0.2926]]}}, "notes_on_the_results": {"notes": ["Through its 5 Br, Ag shares a face with 1 Ag, and corners with 5 Ca. Through its 6 Br, Ca shares corners with 10 Ag. That count leaves out Cs.", "No moments survive from a start with parallel spins.", "The band gap is indirect, from the zone-boundary point k = (0, 0, 0.5) to Γ. The least direct gap lies at Γ. Here k is in the reciprocal axes of the conventional cell."], "on_the_method": {"known_error": "On compounds with a large volume per atom in our tests, it missed measured formation enthalpies by 0.06 eV per atom and volumes by 1.7% on average. Its competing phases and elements may have used any of our builds. Put on one zero, their energies agreed within 0.13 meV per atom in nine of ten, but about one magnetic run in fifty ended in another state."}}, "run_times": {"relaxation_and_ground_state": ["The learned potential PET-MAD, first guess at the structure, which DFT may not use (11 atoms): 13 s on 4 vCPUs (AMD EPYC).", "r²SCAN+rVV10 single point (11 atoms, 24 k-points, spin-polarised): 19 s on 4 vCPUs (Intel Xeon).", "r²SCAN+rVV10 single point (11 atoms, 120 k-points): 10 s on 16 vCPUs (Intel Xeon).", "r²SCAN+rVV10 relaxation (11 atoms, 24 k-points, 8 steps): 13 s on 16 vCPUs (Intel Xeon).", "r²SCAN+rVV10 single point with band energies (11 atoms, 3×3×3 k-mesh, bands at 66 k-points): 20 s on 16 vCPUs (Intel Xeon).", "r²SCAN+rVV10 single point with band energies (11 atoms, 3×3×3 k-mesh, bands at 21 k-points): 19 s on 4 vCPUs (Intel Xeon).", "Together these used 15 vCPU-minutes."]}}